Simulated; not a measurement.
{"formula": "C12H12CuN2O7S", "space_group": "P-1", "property": "refractive index and optical absorption", "method": {"name": "r²SCAN+rVV10 by independent particles, moved to HSE06's gap, without excitons, local fields, phonons or spin–orbit coupling", "program": "dft", "known_error": "We have no test on magnets, and in our tests on 54 other crystals with direct gaps over 1.2 eV, it missed the refractive index measured below the gap by 3% on average."}, "notes": ["In a magnet one shift for all transitions is crude, and those within an ion's own shell, which colour many such crystals, are missing. Local fields would lower the index and the absorption most for light polarised perpendicular to its chains.", "The onsets share the error of HSE06's gap. In our tests on nine magnetic oxides of copper, HSE06's gap was always wider than the measured one, by 1.4 eV on average.", "Coordinates of k are in the reciprocal axes of the conventional cell.", "The remaining notes are on the crystal's structure and ground state.", "r²SCAN binds monovalent Cu in oxides too weakly against divalent Cu and the metal, by about 0.1 eV for each Cu atom in our test against measurement. So it makes Cu₂O unstable against CuO and Cu, though the real one is stable.", "Without a U, the gap in r²SCAN+rVV10 of a compound with moments on an open d shell can be several times too narrow.", "r²SCAN+rVV10 can choose the wrong magnetic order, or give one to a crystal that really has none."], "caution": "Some of these results are doubtful; see the notes after them.", "structure": {"cell": {"a": 7.649, "b": 7.968, "c": 11.909, "alpha": 84.67, "beta": 78.33, "gamma": 68.58}, "sites": [["N", "2i", 0.006, 0.2103, 0.0274], ["N", "2i", 0.1712, 0.0642, 0.172], ["H", "2i", 0.031, 0.8207, 0.501], ["H", "2i", 0.0519, 0.0474, 0.2195], ["H", "2i", 0.109, 0.8266, 0.9309], ["H", "2i", 0.086, 0.3094, 0.4942], ["H", "2i", 0.1467, 0.6685, 0.1003], ["H", "2i", 0.0939, 0.6801, 0.3113], ["H", "2i", 0.118, 0.4265, 0.7855], ["H", "2i", 0.2841, 0.0419, 0.2114], ["H", "2i", 0.2312, 0.642, 0.6539], ["H", "2i", 0.2603, 0.369, 0.24], ["H", "2i", 0.4183, 0.3452, 0.8666], ["H", "2i", 0.4478, 0.1724, 0.0495], ["Cu", "2i", 0.3167, 0.0152, 0.4662], ["C", "2i", 0.0119, 0.6968, 0.073], ["C", "2i", 0.1326, 0.3546, 0.8667], ["C", "2i", 0.1655, 0.1602, 0.0738], ["C", "2i", 0.2434, 0.6086, 0.3154], ["C", "2i", 0.3004, 0.3071, 0.9127], ["C", "2i", 0.3182, 0.2115, 0.0144], ["C", "2i", 0.3339, 0.6952, 0.3706], ["C", "2i", 0.3364, 0.4362, 0.2758], ["C", "2i", 0.3545, 0.3225, 0.5698], ["C", "2i", 0.3778, 0.571, 0.665], ["C", "2i", 0.47, 0.3952, 0.6236], ["C", "2i", 0.4726, 0.6554, 0.7132], ["O", "2i", 0.0785, 0.2088, 0.4543], ["O", "2i", 0.1833, 0.4101, 0.5707], ["O", "2i", 0.2008, 0.9634, 0.6941], ["O", "2i", 0.225, 0.8516, 0.416], ["O", "2i", 0.2947, 0.8784, 0.881], ["O", "2i", 0.4376, 0.1657, 0.5206], ["O", "2i", 0.4922, 0.0374, 0.2726], ["S", "2i", 0.3599, 0.8818, 0.7557]], "relaxed_in": "r²SCAN+rVV10", "starting_structure": "a measured one from the Crystallography Open Database"}, "values": {"refractive_index_at_long_wavelengths": 1.75, "electronic_permittivity": 3.06, "refractive_index_at_589_nm": 1.79, "refractive_index_at_589_nm_by_polarisation": {"at 33° from c": 1.69, "at 20° from b": 1.8, "at 20° from a": 1.87}, "birefringence_at_long_wavelengths": 0.161, "birefringence_at_589_nm": 0.185, "abbe_number": 26, "onset_of_direct_absorption_at_1_per_μm_eV": 3.6, "onset_above_band_gap_eV": 0.1, "onset_of_direct_absorption_at_10_per_μm_eV": 3.92, "direct_absorption_at_589_nm_per_μm": 0, "efficiency_of_an_ideal_solar_cell_0.5_μm_thick_by_direct_absorption_percent": 0.7}, "ground_state": {"method": "r²SCAN+rVV10", "program": "dft", "energy_above_hull_meV_per_atom": 204, "magnetic_order": "antiferromagnetic"}, "notes_on_the_results": {"notes": ["Every transition is moved up by 1.74 eV, which makes the least direct gap 3.51 eV, as in HSE06. That is also its band gap, to within 0.02 eV.", "The transition across r²SCAN+rVV10's least direct gap, at the zone-boundary point k = (0.5, 0.5, 0.5), is forbidden or nearly so: its Kane energy 2|p|²/m is under 0.01 eV. The first transition at that point whose mean Kane energy is 1 eV or more lies 1.99 eV higher.", "Some polarisation reaches 1 per μm at 3.58 eV, but from 4.05 to 4.52 eV none does, and only at 4.72 eV do they all. The first polarisation lies at 48° from a and the last at 24° from c, 74° apart. In between, the strongest absorption falls back to 0.00 per μm, at 4.41 eV.", "Up to 11 eV, the mean ε₂, smoothed by 0.1 eV, has 6 peaks, of which the lowest in energy and the most prominent are 0.38 at 3.9 eV, 2.6 at 5.3 eV, 3.7 at 6.2 eV and 2.3 at 7.6 eV.", "A weaker band lies below the main absorption, and the onset at 1 per μm may be either's."]}, "run_times": {"this_property": ["HSE06 single point with band energies (70 atoms, 12 k-points, bands at 6 k-points, spin-polarised): 87 s on 32 vCPUs (AMD EPYC).", "r²SCAN+rVV10 single point with independent-particle optics (70 atoms, 75 k-points, 301 bands, k·p interpolation between the k-points, spin-polarised): 8.4 min on 16 vCPUs (AMD EPYC).", "r²SCAN+rVV10 single point with independent-particle optics (70 atoms, 75 k-points, 1 k-point for the optics, 90 empty bands, spin-polarised): 6.5 min on 16 vCPUs (AMD EPYC).", "Together these used 4.8 vCPU-hours."]}}